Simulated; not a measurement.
{"formula": "C10H8Br2CdI2N2", "space_group": "P2_1/c", "property": "relaxed structure and formation energy", "method": {"name": "r²SCAN+rVV10", "program": "dft", "known_error": "On molecular and organic crystals with hydrogen in our tests, none with a Hubbard U, it put 14 formation energies 0.1 eV per atom below their measured enthalpies, and made volumes 5% too small, on average. Its competing phases and elements may have used any of our builds. Put on one zero, their energies agreed within 0.13 meV per atom in nine of ten, but about one magnetic run in fifty ended in another state."}, "notes": ["The values with spin–orbit coupling rest on a further run, with no atom moved. All the others leave it out.", "The hull is built from a list of measured and predicted phases of these elements, in the same method. Most of those were relaxed by a learned potential and then loosely by DFT, which in a few left the potential's cell as it was.", "The formation energy leaves out zero-point energy, which matters with so much hydrogen.", "An organic compound can lie far above the hull and still keep, since its bonds change only over high barriers.", "The groups are judged by their atoms' distances, and leave out bonds to metals.", "A label such as H1 counts that element's sites, in the structure's order.", "Our list of phases has no other structure of this formula, so none was compared.", "The gap in r²SCAN+rVV10 is typically 20 to 30% too narrow, by our tests."], "caution": "Some of these results are doubtful; see the notes after them.", "structure": {"cell": {"a": 4.127, "b": 15.089, "c": 12.101, "beta": 88.1}, "sites": [["N", "4e", 0.0057, 0.1566, 0.9531], ["H", "4e", -0.0246, 0.0941, 0.3781], ["H", "4e", 0.2333, 0.709, 0.25], ["H", "4e", 0.2, 0.632, 0.6968], ["H", "4e", 0.2153, 0.1939, 0.0989], ["Cd", "2a", 0, 0, 0], ["C", "4e", -0.0147, 0.1639, 0.3986], ["C", "4e", 0.1295, 0.728, 0.1724], ["C", "4e", 0.1132, 0.6834, 0.6428], ["C", "4e", 0.118, 0.2177, 0.0222], ["C", "4e", 0.1137, 0.1927, 0.4968], ["I", "4e", 0.5044, 0.534, 0.3283], ["Br", "4e", 0.2832, 0.1108, 0.5985]], "relaxed_in": "r²SCAN+rVV10", "before_relaxation": {"source": "a measured one from the Crystallography Open Database", "space_group": "P2_1/c", "cell": {"a": 4.143, "b": 14.657, "c": 12.946, "beta": 90.16}, "sites": [["N", "4e", 0.0071, 0.1603, 0.9568], ["H", "4e", 0.0559, 0.0912, 0.388], ["H", "4e", 0.128, 0.7001, 0.2327], ["H", "4e", 0.1521, 0.6448, 0.6877], ["H", "4e", 0.1676, 0.2013, 0.0949], ["Cd", "2a", 0, 0, 0], ["C", "4e", 0.0439, 0.1561, 0.4061], ["C", "4e", 0.062, 0.7194, 0.1633], ["C", "4e", 0.0771, 0.6892, 0.6364], ["C", "4e", 0.1084, 0.2219, 0.0253], ["C", "4e", 0.133, 0.1865, 0.5019], ["I", "4e", 0.4852, 0.5324, 0.3406], ["Br", "4e", 0.2842, 0.1061, 0.6049]]}}, "values": {"formation_energy_eV_per_atom": -0.068, "energy_above_hull_meV_per_atom": 305, "cohesive_energy_eV_per_atom": 4.57, "band_gap_eV": 2.89, "gap_is_direct": false, "least_direct_gap_eV": 3.1, "density_g_per_cm3": 3.01, "volume_Å3_per_atom": 15.06, "magnetic_order": "none", "formation_energy_with_spin_orbit_eV_per_atom": -0.065, "band_gap_with_spin_orbit_eV": 2.79, "least_direct_gap_with_spin_orbit_eV": 3.0, "covalent_groups_of_non_metals_per_formula_unit": {"C5H4BrN": 2}, "dimensions_of_bonding": 1, "is_polar": false, "nearest_neighbours_Å": {"H–C": 1.08, "N–C": 1.34, "C–C": 1.39, "C–Br": 1.89, "N–Cd": 2.43, "H–I": 2.8}, "neighbours": {"N": "2 C at 1.34 Å (119° apart) and 1 Cd at 2.43 Å", "H1, H2, H3 and H4": "1 C at 1.08 Å", "Cd": "2 N at 2.43 Å (180° apart) and 4 I (2 at 2.94 and 2 at 3.01 Å) [CdN₂I₄ octahedron]", "C1 and C2": "1 H at 1.08 Å and 2 C at 1.39 Å (C–C–C 117 to 119°)", "C3 and C4": "1 H at 1.08 Å, 1 N at 1.34 Å and 1 C at 1.39 Å (N–C–C 122 to 123°)", "C5": "2 C at 1.39 Å (120° apart) and 1 Br at 1.89 Å", "I": "2 H at 2.80 and 2.83 Å (bonded to other atoms) and 2 Cd at 2.94 and 3.01 Å (Cd–I–Cd 88°)", "Br": "1 C at 1.89 Å"}, "shortest_distances_of_other_pairs_Å": {"Cd–C": 3.3}, "lowest_mixture_of_other_formulas": [{"formula": "NH4Br", "space_group": "P-43m", "share_of_atoms": 0.48, "formation_energy_eV_per_atom": -0.6, "structure_is_from": "the Materials Project"}, {"formula": "C", "share_of_atoms": 0.4}, {"formula": "CdI2", "space_group": "P6_3mc", "share_of_atoms": 0.12, "formation_energy_eV_per_atom": -0.71, "structure_is_from": "the Materials Project"}], "energy_above_that_mixture_meV_per_atom": 305}, "measured": ["Measured at an unlisted temperature: a = 4.143 Å, b = 14.657 Å, c = 12.946 Å and β = 90.16° (Hu et al., CrystEngComm, 2003; COD 7216324). The relaxed volume is 4.2% smaller. In the measured cell, the relaxed fractional coordinates put the farthest atom 0.51 Å from its measured place."], "notes_on_the_results": {"notes": ["DFT reaches this structure both by itself and after a learned potential has taken the relaxation's first steps. No distortion of lower symmetry was looked for, except any that an order of spins or orbitals brings, so the crystal may be unstable against one.", "Its cell's c ends 7% shorter than in the measured structure from which it began. The calculation leaves out thermal and zero-point expansion.", "Through its 2 N and 4 I, Cd shares edges with 2 Cd. That count leaves out C and Br.", "The strongest bonds, judged by their lengths, form chains, and the shortest contact between those is H–H at 2.57 Å. Between atoms other than H it is C–Br at 3.65 Å.", "The formation energy is relative to N₂ molecules, H₂ molecules, hcp Cd, graphite, solid I₂ and solid Br₂.", "No moments survive from a start with parallel spins.", "The band gap is indirect, from Γ to the zone-boundary point k = (0.5, 0, 0). The least direct gap lies at Γ. Here k is in the reciprocal axes of the conventional cell."]}, "run_times": {"relaxation_and_ground_state": ["The learned potential PET-MAD, first guess at the structure, which DFT may not use (50 atoms): 27 s on 4 vCPUs (AMD EPYC).", "r²SCAN+rVV10 single point, 3 runs (50 atoms): from 8 s (8 k-points) to 17 s (12 k-points, spin-polarised) on 16 vCPUs (AMD EPYC), summing to 41 s.", "r²SCAN+rVV10 relaxation, 6 runs (50 atoms): from 10 s (8 k-points, 2 steps) to 51 s (12 k-points, 15 steps) on 16 vCPUs (AMD EPYC), summing to 2.4 min.", "r²SCAN+rVV10 single point with band energies, 2 runs (50 atoms, 12 k-points): 17 s (bands at 22 k-points) and 38 s (bands at 81 k-points) on 16 vCPUs (AMD EPYC).", "r²SCAN+rVV10+SOC single point with band energies (50 atoms, 8 k-points, bands at 13 k-points): 27 s on 16 vCPUs (AMD EPYC).", "Together these used 73 vCPU-minutes."]}}